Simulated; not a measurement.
{"formula": "Ba2Y(CO3)2F3", "space_group": "Pbcn", "property": "point defect", "of": {"defect": "Mg on Y's site"}, "method": {"name": "HSE06 supercell at one k-point, with the atoms held where r²SCAN left them after a search in PBEsol, and corrected for its size", "program": "VASP 6.6.1, with our DFT code for the band gap and the permittivities, and pydefect 0.10.1 for the correction", "known_error": "Only two deep acceptors' levels were checked, which were 0.06 and 0.13 eV deeper than measured; it binds localised holes less deeply than our study in r²SCAN, by up to 2 eV in the widest gaps."}, "notes": ["Charges from +1 to −1 were calculated, in a supercell of 112 atoms whose images lie 11.7 Å apart. There, at one mean-value k-point, away from Γ, VASP relaxed nine defect structures with PBEsol, and then, with r²SCAN, the best at each charge that the defect held. A relaxation stops, often at its first step in the second functional, once it is predicted to gain under 4 meV more in the first or 8 meV in the second, and that gain is counted. One that runs out of steps may have up to 50 meV left. The size correction (after Kumagai and Oba) uses a static permittivity of 7.8 to 9.8 by axis.", "Only the nearest neighbours are listed, so longer bonds may be left out.", "The remaining notes are on the crystal's structure and ground state.", "The gap in r²SCAN is typically 20 to 30% too narrow, by our tests."], "caution": "Some of these results are doubtful; see the notes after them.", "values": {"host_band_gap_eV": 7.36, "stable_charges": [0, -1], "further_charges_may_be_stable": true, "transition_levels": [{"charges": "0/-1", "above_valence_band_eV": 1.07, "below_conduction_band_eV": 6.29}]}, "structure": {"cell": {"a": 9.467, "b": 6.96, "c": 11.805}, "sites": [["Ba", "8d", 0.1203, 0.2382, 0.0711], ["Y", "4c", 0, 0.7726, 0.25], ["C", "8d", 0.1943, 0.4795, 0.3204], ["O", "8d", 0.0894, 0.4797, 0.8862], ["O", "8d", 0.1876, 0.4562, 0.7176], ["O", "8d", 0.202, 0.1197, 0.8552], ["F", "4c", 0, 0.1003, 0.25], ["F", "8d", 0.0941, 0.1504, 0.578]], "relaxed_in": "r²SCAN", "starting_structure": "a measured one from the Crystallography Open Database"}, "ground_state": {"method": "r²SCAN", "program": "our DFT code", "energy_above_hull_meV_per_atom": 0, "magnetic_order": "none"}, "notes_on_the_results": {"notes": ["VASP then ran HSE06 on two of the defect's structures and on the perfect cell, with the atoms held. Those are the states that were stable in r²SCAN or might become so, and the hybrid hasn't tested any other charge. The valence-band top is the perfect cell's highest level, moved by r²SCAN's step from its k-point to the true top, and the gap of 7.4 eV is HSE06's by our DFT code.", "As the Fermi level rises through the gap, the defect's charge goes from 0 to −1. (0/−1) lies 1.07 eV above the valence-band top and 6.29 eV below the conduction-band bottom. No positive state was found to be stable in the gap (but no starting structure put a second hole into the first one's distortion).", "Counting from the valence-band top, the study from r²SCAN's energies, in the same gap, has (0/−1) at 2.12 eV. That study's energy at a charge of 0 isn't plain r²SCAN's, whose self-interaction tends to spread a carrier. The trapped hole's energy is taken from its orbital, as calculated in the same structure without that carrier.", "At a charge of −1, it has 3 F at 2.09 Å and 4 O at 2.22 to 2.36 Å, where Y had 3 F at 2.28 Å and 6 O at 2.40 to 2.53 Å (of which 2 O are now 3.17 Å away), and lies 0.3 Å off the site. At a charge of 0, with one unpaired electron and 82% of the atoms' spin on two O, it has 3 F at 1.99 to 2.04 Å and 3 O at 2.11 to 2.42 Å, where Y had 3 F at 2.28 Å and 6 O at 2.40 to 2.53 Å (of which 3 O are now 2.91 to 3.29 Å away), and lies 0.5 Å off the site.", "With self-interaction taken out, the study in r²SCAN traps a hole 2.12 eV from the valence-band top, at a charge of 0. Methods can differ by half an eV or more on such a carrier, even on one structure.", "HSE06 often makes so wide a gap too narrow, by a few tenths of an eV or, in the widest, by over 2 eV, so levels may lie further from one edge or both than is given, and one just inside the true gap may be missed."]}, "run_times": {"this_property": ["Our DFT code, r²SCAN single point (56 atoms, 12 k-points): 17 s on 4 vCPUs (AMD EPYC 9R45).", "Our DFT code, HSE06 single point with band energies (56 atoms, 8 k-points, bands at 5 k-points): 6.5 min on 32 vCPUs (AMD EPYC).", "Our DFT code, r²SCAN single point with band energies (56 atoms, 45 k-points, bands at 4 k-points): 25 s on 16 vCPUs (AMD EPYC).", "Our DFT code, r²SCAN DFPT Γ-point phonons, permittivity and Born charges with their ground state (56 atoms, 12 k-points, further k-points of its own for the field's response): 4.3 min on 16 vCPUs (AMD EPYC).", "pydefect, finite-size charge corrections, 19 runs: 2 to 4 s each on 4 vCPUs, summing to 55 s.", "Its runs, timed or not, include those on the perfect crystal, and the semilocal search for the defect's structures."]}}